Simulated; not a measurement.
{"formula": "NdAg2Ge2", "space_group": "I4/mmm", "property": "optical response and colour of a metal", "method": {"name": "r²SCAN", "program": "our DFT code", "known_error": "In our tests on 21 metals, its reflectance near 633 nm missed the measured one by 4 percentage points in the median, but by 19 to 28 in copper, TiN and AuAl₂, and in an earlier test by 38 in VN."}, "notes": ["The spectrum is that of independent particles, without local fields or spin–orbit coupling. The free electrons' damping isn't calculated, but taken as 0.1 eV. The transitions between bands are smeared by 0.1 eV, and their lifetimes, which would smooth peaks and dips, are left out.", "A reflectance is a flat surface's at normal incidence, and the colour is that of its mirror reflection in daylight. They and ε are means over polarisations. The film is free-standing and has that mean ε, and the sunlight is AM1.5G. The sphere is far smaller than the wavelength, and a value for a range is a mean over photon energy.", "r²SCAN puts the filled d bands of Ag too high, so any transitions from them begin too low, in a true metal by some tenths of an eV. The 4f electrons of Nd are held in the core, so every transition from or to them is missing.", "The lowest plasmon is taken as the first energy at which ε₁ rises through zero with an ε₂ under 2, or under 5 if that zero is sharp. The strongest peak of energy loss can lie far higher. Over 8 eV ε₁ often grazes zero, so the plasmon can be many eV wide, and another zero could have counted. Its energy hasn't been tested against measurement.", "The remaining notes are on the crystal's structure and ground state.", "Nd is calculated as trivalent, with its 4f electrons held in the core, so their moment and levels are left out. Its PAW file is pslibrary's, regenerated with an added f projector that was set by agreement with VASP."], "values": {"unscreened_plasma_energy_of_free_electrons_eV": 4.32, "least_unscreened_plasma_energy_over_polarisations_eV": 3.92, "polarisation_of_plasmon_and_onset": "across c", "lowest_plasmon_eV": 14.33, "interband_onset_eV": null, "reflectance_percent": {"450 nm": 46, "550 nm": 46, "633 nm": 47, "650 nm": 48}, "permittivity_at_633_nm": {"ε1": -0.46, "ε2": 14}, "interband_ε2": {"0.5 eV": 28, "0.75 eV": 33, "1 eV": 41, "1.25 eV": 28, "1.5 eV": 20, "2 eV": 13, "3 eV": 12, "5 eV": 9.4}, "plasmonic_quality_−ε1/ε2_at_633_nm": 0.03, "colour_CIELAB": {"L*": 74, "a*": -1, "b*": 0, "C*": 1}, "sunlight_absorbed_by_an_opaque_piece_percent": 45, "daylight_through_a_10_nm_film_percent": 31, "width_of_hyperbolic_range_eV": 0.0, "absorption_of_a_small_sphere_in_water_um2_per_um3": {"400 to 700 nm": 17, "700 to 1350 nm": 6.3}, "mean_interband_ε2_from_800_to_2500_nm": 31}, "structure": {"cell": {"a": 4.285, "c": 11.049}, "sites": [["Nd", "2a", 0, 0, 0], ["Ag", "4d", 0, 0.5, 0.25], ["Ge", "4e", 0, 0, 0.39]], "relaxed_in": "r²SCAN", "starting_structure": "a calculated one from the Materials Project"}, "ground_state": {"method": "r²SCAN", "program": "our DFT code", "energy_above_hull_meV_per_atom": 0, "magnetic_order_without_4f_moments": "none"}, "notes_on_the_results": {"notes": ["The free electrons' plasma energy is 4.32 eV (4.5 across c and 3.9 along c). The plasmon is given for light polarised across c, where the crystal conducts best. That polarisation's ε₁ first rises through zero at 0.74 eV, but with an ε₂ of 24 that is too damped to count as a plasmon. The lowest zero that is sharp, or has little loss, is the plasmon at 14.33 eV.", "Up to 8 eV, the mean ε₂ of the transitions between bands has a local peak of 42 at 1.0 eV. For light polarised across c, the ε₂ of the transitions between bands is already over 1 at 0.3 eV, the lowest energy that is looked at, so no onset is given. A clear window, in which it stays under 1 just above the plasmon, is looked for only where the plasmon lies under 5 eV.", "At 633 nm, by axis, ε is 2.5 + 11i across c and −6.5 + 18i along c. Depending on the polarisation, it reflects 41% across c and 60% along c, a contrast of 19 points.", "The absorption of a small sphere of it in water has no strong, clear peak between 0.5 and 5 eV, but rises to 53 μm² per μm³ by 5 eV. The sphere's plasmon needs ε₁ near −3.5 and a small ε₂.", "From 1.81 eV to 3.69 eV, ε₁ is negative for one polarisation and positive for another, and that is the widest of several such stretches. But to count as hyperbolic it has to be larger in size than ε₂ in both, and no such range is 0.05 eV wide. Within that stretch it comes nearest at 2.05 eV, where ε is 4.0 + 12i across c and −5.6 + 16i along c."]}, "run_times": {"this_property": ["Our DFT code, r²SCAN single point with independent-particle optics (5 atoms, 576 k-points, 35 empty bands): 3.1 min on 4 vCPUs (AMD EPYC)."]}}